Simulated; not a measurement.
{"material": "amorphous Ge₂₂Se₇₈", "family": "selector and phase-change alloys", "design": {"base": "Se", "second": "Ge", "second_percent": 22, "third": null, "third_percent": 0, "fourth": null, "fourth_percent": 0}, "nominal_atomic_percent": {"Ge": 22.0, "Se": 78.0}, "method": "A learned potential (a NEP) cooled 6 melts of about 100 atoms (starting temperature 1200 K) at 0.7 K/ps, under 0.3 GPa, and another, PET-MAD, annealed them. r²SCAN+rVV10 then relaxed each glass's atoms and volume at 0 K. The melts were cooled under a load, which was chosen to bring six trial glasses near their measured densities. So fast a quench leaves more disorder than a real glass has, and the composition may really crystallise or unmix. VASP then calculated the cells in r²SCAN+rVV10 at one k-point, without spin. A cell counts as relaxed if no force is over 0.15 eV/Å. A learned potential proposes how the ions follow a strain or a field, and directions in which it slides are pinned. That can leave one cell's modulus a fifth too high. The moduli are Voigt's averages, an upper bound. Neighbours are counted within 0.4 Å of the sum of their covalent radii but not across four-membered rings, and their means are over the atoms. The mean bond length averages each kind of bond's median. The formation energy is from the elements' crystals and molecules, whose runs had their own cutoff and k-meshes, with no correction. The electrons' responses are plain r²SCAN's. The spectrum is of independent electrons on a finer mesh, with the empty bands raised by HSE06's shift. Tauc's line is fitted where α is 100,000 to 400,000 per cm. The index is at 1550 nm, from that spectrum alone. The index leaves out the defects' absorption, below the Tauc gap or under 0.25 eV in r²SCAN. A nearly gapless cell's index can be a fifth from the others'.", "check_against_measurements": {"summary": "Against measurements on chalcogenide films and glasses, this method's mean error, and its root-mean-square error in a change, were: density 3% low and 4% (32 cases, and 1 with no value); Young's modulus 14% low and 20% (32 cases); index 7% high and 11% (18 cases); dielectric constant κ 4% high and 24% (8 cases, and 2 with no value); Tauc gap 22% low and 29% (27 cases). Over amorphous materials of all sorts, they were 1% high and 2% for 50 bond lengths, and 1% high and 13% for 53 coordination numbers. Between like materials the Tauc gap did no better than predicting no change. There were too few cases to judge dielectric constant κ. No formation energy or thermal conductivity was compared.", "properties": {"density": {"bar": "met", "least_change_taken_as_resolved": "10%"}, "Young's modulus": {"bar": "missed, with an error in a change of 20%, against a bar of 13% and 44% for predicting no change", "least_change_taken_as_resolved": "22%"}, "refractive index": {"bar": "missed, with an error in a change of 11%, against a bar of 3.5% and 22% for predicting no change", "least_change_taken_as_resolved": "13%"}, "mean bond length": {"bar": "missed, with an error in a change of 2.7% among films, against a bar of 2% and 22% for predicting no change", "least_change_taken_as_resolved": "4%"}, "mean coordination number": {"bar": "missed, with an error in a change of 13% (15% among films), against a bar of 10% and 69% for predicting no change", "least_change_taken_as_resolved": "17%"}}, "failed": {"Tauc gap, between like materials": "an error in a change of 29%, against a bar of 9% and 24% for predicting no change"}}, "remarks": ["Tauc's line is fitted to the cells' mean r²SCAN spectrum of independent electrons, raised by that much, where α is 100,000 to 400,000 cm⁻¹."], "density_g_per_cm3": {"mean": 4.185, "standard_error": 0.025, "cells": 5}, "youngs_modulus_gpa": {"mean": 13.141, "standard_error": 0.741, "cells": 5}, "refractive_index": {"mean": 2.449, "standard_error": 0.011, "cells": 4}, "static_dielectric_constant": {"mean": 7.597, "standard_error": 0.122, "cells": 4}, "tauc_gap_ev": {"mean": 1.781, "standard_error": 0.049, "cells": 4}, "mean_coordination": {"mean": 2.44, "standard_error": 0.0, "cells": 5}, "mean_bond_length_angstrom": {"mean": 2.375, "standard_error": 0.001, "cells": 5}, "formation_energy_ev_per_atom": {"mean": -0.116, "standard_error": 0.003, "cells": 5}, "reuss_lower_bound_on_youngs_modulus_gpa": 10.688, "neighbours": {"Ge": {"Se": {"number": 4.0, "median_distance_angstrom": 2.383}}, "Se": {"Ge": {"number": 1.128, "median_distance_angstrom": 2.383}, "Se": {"number": 0.872, "median_distance_angstrom": 2.356}}}, "spectrum": {"note": "Near and below the gap it includes the defect states that so fast a quench leaves.", "photon_energy_ev": [0.8, 1.3, 1.8, 2.3, 2.8, 3.3, 3.8, 4.3, 4.8], "epsilon_2": [0.0, 0.0, 0.001, 1.039, 3.373, 5.27, 6.141, 5.715, 5.565]}, "notes_on_the_results": {"remarks": ["Cell 6 gave no relaxation. The relaxation stalled.", "HSE06's highest filled and lowest empty levels at Γ, which may be a defect's, lie 2.00, 2.02, 2.08, 2.09 eV apart in the cells. It puts the six levels on each side of the gap 0.65 eV further apart, on average, than r²SCAN does.", "The cells' own indices are 2.467, 2.419, 2.443, 2.466, and those cells' mean density is 4.180 g/cm³."]}, "run_times": ["melt and quench on a learned NEP in LAMMPS, and an anneal on PET-MAD-S 1.6, 6 runs (100 atoms): 655 to 1,110 s each on 4 vCPUs (AMD EPYC, Intel Xeon).", "r²SCAN+rVV10 relaxation in VASP, 6 runs (100 atoms): 579 to 5,581 s each on 16 vCPUs (AMD EPYC, Intel Xeon).", "r²SCAN response to a field in VASP, 4 runs (100 atoms): 1,027 to 1,499 s each on 16 vCPUs (AMD EPYC, Intel Xeon).", "r²SCAN+rVV10 force constants in VASP, 4 runs (100 atoms): 448 to 564 s each on 16 vCPUs (Intel Xeon).", "r²SCAN+rVV10 elastic constants in VASP, 5 runs (100 atoms): 646 to 881 s each on 16 vCPUs (AMD EPYC, Intel Xeon).", "HSE06 levels in VASP, 4 runs (100 atoms): 151 to 216 s each on 16 vCPUs (AMD EPYC, Intel Xeon).", "r²SCAN optical spectrum in VASP, 4 runs (100 atoms): 406 to 620 s each on 16 vCPUs (AMD EPYC, Intel Xeon)."]}